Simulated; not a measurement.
{"formula": "Mg2ScNbO6", "space_group": "R3", "property": "phonon spectrum", "method": {"name": "harmonic phonons by finite displacements in r²SCAN", "program": "The DFT code for the forces and phonopy 4.13 for the interpolation, with our own scripts for the force constants and sums", "known_error": "In our tests of r²SCAN on insulators without moments, the highest optical frequency at Γ, without any longitudinal shift, was typically 1.3% from the measured one (91 crystals) and the entropy at 298 K 1.2% (62), with nine in ten within about 6 and 4%, but one soft polar mode was 30% too low."}, "notes": ["The force constants are from frozen waves at 4 distinct wavevectors, on a superlattice that is at least 10 Å across.", "The LO–TO splitting is from Born charges and ε∞ found by perturbation theory with r²SCAN.", "The optical frequencies at Γ are without the shift of the longitudinal modes.", "The sums over the modes are given whether or not the crystal survives to each temperature, and leave out anharmonicity and thermal expansion.", "An instability between the calculated wavevectors could be missed, as could a weak one to a uniform strain.", "The Debye temperature is that of a Debye spectrum with the same mean frequency, and can lie far from the usual one, which rests on the sound waves.", "The dispersion's lines are in the reciprocal axes of the conventional cell, and run from Γ up to the wave that doubles the primitive cell. A point with * is interpolated, which is least sure for the lowest branches, and can make a real mode imaginary. At ζ = 0 the longitudinal modes have their shift for that direction.", "Wavevectors q are in the reciprocal axes of the conventional cell.", "The remaining notes are on the crystal's structure and ground state.", "In a wide-gap oxide of Ti, V, Nb, Ta, Mo or W, the gap in r²SCAN is typically 0 to 15% below the measured edge of absorption, by our tests."], "structure": {"cell": {"a": 5.201, "c": 14.048}, "sites": [["Mg", "3a", 0, 0, 0], ["Mg", "3a", 0, 0, 0.4969], ["Sc", "3a", 0, 0, 0.7118], ["Nb", "3a", 0, 0, 0.2074], ["O", "9b", 0.0324, 0.3447, 0.2696], ["O", "9b", 0.0401, 0.6702, 0.7735]], "relaxed_in": "r²SCAN", "starting_structure": "a calculated one from the Alexandria database"}, "values": {"has_imaginary_modes": false, "highest_frequency_cm-1": 791, "optical_frequencies_at_gamma_cm-1": [213, 241, 241, 257, 257, 259, 296, 296, 311, 319, 319, 364, 368, 368, 405, 407, 407, 442, 453, 453, 528, 548, 558, 558, 603, 603, 773], "highest_longitudinal_frequency_at_gamma_cm-1": 791, "frequencies_at_zone_boundary_cm-1": {"q = (0, 1/2, 1)": [130, 147, 166, 175, 191, 226, 253, 269, 272, 288, 290, 301, 324, 334, 360, 363, 369, 413, 421, 428, 443, 464, 504, 513, 553, 553, 578, 643, 733, 776], "q = (1/2, 0, 1/2)": [137, 139, 162, 169, 194, 217, 261, 273, 289, 291, 305, 322, 330, 335, 351, 366, 381, 392, 408, 412, 439, 466, 477, 509, 546, 579, 597, 636, 754, 784], "q = (0, 0, 3/2)": [139, 139, 169, 169, 185, 217, 271, 273, 273, 305, 305, 305, 358, 358, 375, 378, 378, 397, 397, 414, 451, 451, 479, 553, 553, 555, 598, 598, 744, 790]}, "dispersion_cm-1": {"(ζ, 0, 0)": {"ζ = 0": [0, 0, 0, 213, 241, 251, 257, 259, 283, 296, 300, 311, 319, 331, 364, 368, 382, 405, 407, 435, 442, 453, 528, 530, 548, 558, 582, 603, 773, 791], "ζ = 3/4*": [110, 136, 168, 194, 198, 215, 262, 265, 284, 292, 301, 321, 328, 338, 356, 371, 384, 395, 408, 433, 449, 458, 494, 519, 543, 565, 593, 621, 748, 782], "ζ = 3/2": [130, 147, 166, 175, 191, 226, 253, 269, 272, 288, 290, 301, 324, 334, 360, 363, 369, 413, 421, 428, 443, 464, 504, 513, 553, 553, 578, 643, 733, 776]}, "(ζ, ζ, 0)": {"ζ = 0": [0, 0, 0, 213, 241, 251, 257, 259, 283, 296, 300, 311, 319, 331, 364, 368, 382, 405, 407, 435, 442, 453, 528, 530, 548, 558, 582, 603, 773, 791], "ζ = 1/3*": [135, 155, 159, 175, 184, 200, 254, 272, 276, 298, 305, 310, 334, 341, 361, 370, 382, 390, 418, 422, 438, 456, 483, 496, 547, 564, 599, 647, 741, 780], "ζ = 1/2": [130, 147, 166, 175, 191, 226, 253, 269, 272, 288, 290, 301, 324, 334, 360, 363, 369, 413, 421, 428, 443, 464, 504, 513, 553, 553, 578, 643, 733, 776]}, "(0, 0, ζ)": {"ζ = 0": [0, 0, 0, 214, 241, 241, 257, 257, 293, 296, 296, 319, 319, 364, 368, 368, 394, 407, 407, 416, 453, 453, 461, 538, 558, 558, 603, 603, 746, 791], "ζ = 3/4*": [82, 82, 139, 203, 210, 210, 273, 275, 275, 299, 312, 320, 337, 339, 371, 376, 383, 404, 404, 420, 448, 456, 470, 547, 550, 559, 595, 608, 745, 791], "ζ = 3/2": [139, 139, 169, 169, 185, 217, 271, 273, 273, 305, 305, 305, 358, 358, 375, 378, 378, 397, 397, 414, 451, 451, 479, 553, 553, 555, 598, 598, 744, 790]}}, "density_of_states": {"bin_width_cm-1": 40, "percent_of_modes": [0, 1, 2, 5, 8, 4, 9, 11, 10, 9, 9, 6, 6, 5, 6, 3, 1, 0, 3, 4]}, "mean_frequency_cm-1": 383, "mean_frequency_by_element_cm-1": {"Mg": 321, "Sc": 288, "Nb": 253, "O": 442}, "debye_temperature_of_the_mean_frequency_K": 735, "widest_gap_cm-1": 86, "branch_groups": [{"branches": 28, "range_cm-1": [0, 647], "kinetic_energy_percent": {"O": 58, "Mg": 21, "Sc": 11, "Nb": 10}}, {"branches": 2, "range_cm-1": [733, 791], "kinetic_energy_percent": {"O": 90}}], "zero_point_energy_meV_per_atom": 71.3, "vibrational_free_energy_meV_per_atom": {"50 K": 71, "100 K": 71, "200 K": 64, "298 K": 52, "600 K": -23, "1000 K": -178}, "vibrational_entropy_J_per_K_mol_atoms": {"50 K": 0.4, "100 K": 2.6, "200 K": 9.3, "298 K": 15.9, "600 K": 30.7, "1000 K": 42.9}, "isochoric_heat_capacity_J_per_K_mol_atoms": {"50 K": 1.2, "100 K": 5.7, "200 K": 14.2, "298 K": 18.6, "600 K": 23.0, "1000 K": 24.2}, "isochoric_specific_heat_at_298_K_J_per_g_K": 0.659, "mean_on_site_force_constant_N_per_m": {"Mg": 165, "Sc": 266, "Nb": 498, "O": 209}, "rms_displacement_along_one_axis_at_298_K_Å": {"Mg": 0.074, "Sc": 0.064, "Nb": 0.057, "O": 0.073}, "rms_displacement_along_one_axis_at_0_K_Å": {"Mg": 0.05, "Sc": 0.04, "Nb": 0.032, "O": 0.053}, "rms_displacement_by_axis_at_298_K_Å": {"Mg": {"c": 0.077, "perpendicular to c": 0.072}, "Sc": {"c": 0.066, "perpendicular to c": 0.063}, "Nb": {"c": 0.058, "perpendicular to c": 0.057}, "O": {"c": 0.076, "perpendicular to c": 0.071}}}, "ground_state": {"method": "r²SCAN", "program": "dft", "energy_above_hull_meV_per_atom": 21, "magnetic_order": "none"}, "notes_on_the_results": {"notes": ["The zone's boundary is listed only where a wave doubles the cell. The softest mode there has 58% of its kinetic energy on Nb, 21% on O and 15% on Mg. Nb moves furthest."]}, "run_times": {"this_property": ["r²SCAN single point, 93 runs: from 9 s (10 atoms, 128 k-points) to 29 s (20 atoms, 64 k-points) on 4 vCPUs (AMD EPYC), summing to 35 min.", "r²SCAN DFPT permittivity and Born charges with their ground state (10 atoms, 98 k-points, further k-points of its own for the field's response): 10 s on 16 vCPUs (AMD EPYC).", "phonopy, phonon spectrum and thermal properties from given force constants (10 atoms): 5 s on 4 vCPUs (AMD EPYC).", "phonopy, phonon density of states from given force constants (10 atoms): 4 s on 4 vCPUs (AMD EPYC).", "phonopy, phonon dispersion from given force constants (10 atoms): 2 s on 4 vCPUs (AMD EPYC).", "Together these used 2.4 vCPU-hours."]}}